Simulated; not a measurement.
{"formula": "Mg5CuAu4", "space_group": "P4/mmm", "property": "relaxed structure and formation energy", "method": {"name": "r²SCAN", "program": "dft", "known_error": "On alloys and other crystals with few anions or none in our tests, it missed measured formation enthalpies by 0.05 eV per atom and volumes by 1.5% on average. Its competing phases and elements may have used any of our builds. Put on one zero, their energies agreed within 0.13 meV per atom in nine of ten, but about one magnetic run in fifty ended in another state."}, "notes": ["A learned potential took the relaxation's first steps, and DFT finished it. No distortion of lower symmetry was looked for, except any that an order of spins or orbitals brings, so the crystal may be unstable against one.", "The values with spin–orbit coupling rest on a further run, with no atom moved. All the others leave it out.", "The hull is built from a list of measured and predicted phases of these elements, in the same method. Most of those were relaxed by a learned potential and then loosely by DFT, which in a few left the potential's cell as it was.", "In our tests the cohesive energies of 22 transition metals missed by 0.4 eV per atom on average, and a compound carries its elements' errors in proportion.", "The states at the Fermi level are averaged over about 0.1 eV.", "A label such as Mg1 counts that element's sites, in the structure's order.", "The formation energy is relative to hcp Mg, fcc Cu and fcc Au.", "Our list of phases has no other structure of this formula, so none was compared."], "structure": {"cell": {"a": 3.254, "c": 16.107}, "sites": [["Mg", "1a", 0, 0, 0], ["Mg", "2g", 0, 0, 0.2046], ["Mg", "2g", 0, 0, 0.4066], ["Cu", "1d", 0.5, 0.5, 0.5], ["Au", "2h", 0.5, 0.5, 0.1027], ["Au", "2h", 0.5, 0.5, 0.3078]], "relaxed_in": "r²SCAN", "before_relaxation": {"source": "a calculated one from the Alexandria database", "space_group": "P4/mmm", "cell": {"a": 3.315, "c": 16.071}, "sites": [["Mg", "1a", 0, 0, 0], ["Mg", "2g", 0, 0, 0.2043], ["Mg", "2g", 0, 0, 0.4064], ["Cu", "1d", 0.5, 0.5, 0.5], ["Au", "2h", 0.5, 0.5, 0.1025], ["Au", "2h", 0.5, 0.5, 0.3078]]}}, "values": {"formation_energy_eV_per_atom": -0.499, "energy_above_hull_meV_per_atom": 25, "cohesive_energy_eV_per_atom": 3.11, "band_gap_eV": 0.0, "states_at_fermi_level_per_eV_per_atom": 0.28, "unenhanced_sommerfeld_coefficient_mJ_per_K2_per_mol_of_atoms": 0.66, "density_g_per_cm3": 9.47, "volume_Å3_per_atom": 17.06, "magnetic_order": "none", "formation_energy_with_spin_orbit_eV_per_atom": -0.504, "band_gap_with_spin_orbit_eV": 0.0, "states_at_fermi_level_with_spin_orbit_per_eV_per_atom": 0.28, "dimensions_of_bonding": 3, "is_polar": false, "nearest_neighbours_Å": {"Mg–Cu": 2.75, "Mg–Au": 2.8}, "neighbours": {"Mg1": "8 Au at 2.83 Å and 6 Mg (4 at 3.25 and 2 at 3.30 Å)", "Mg2": "8 Au (4 at 2.83 and 4 at 2.84 Å) and 6 Mg (5 at 3.25 and 1 at 3.30 Å)", "Mg3": "4 Cu at 2.75 Å, 4 Au at 2.80 Å and 6 Mg (1 at 3.01 and 5 at 3.25 Å)", "Cu": "8 Mg at 2.75 Å and 2 Au at 3.10 Å", "Au1": "8 Mg at 2.83 Å and 6 Au (4 at 3.25, 1 at 3.30 and 1 at 3.31 Å)", "Au2": "8 Mg (4 at 2.80 and 4 at 2.84 Å), 1 Cu at 3.10 Å and 5 Au (4 at 3.25 and 1 at 3.30 Å)"}, "shortest_distances_of_other_pairs_Å": {"Cu–Cu": 3.25}, "lowest_mixture_of_other_formulas": [{"formula": "MgAu", "space_group": "Pm-3m", "share_of_atoms": 0.65, "formation_energy_eV_per_atom": -0.61, "structure_is_from": "the Materials Project"}, {"formula": "Mg5Au3", "space_group": "I4/mcm", "share_of_atoms": 0.2, "formation_energy_eV_per_atom": -0.542, "structure_is_from": "Alexandria"}, {"formula": "MgCu2", "space_group": "Fd-3m", "share_of_atoms": 0.15, "formation_energy_eV_per_atom": -0.126, "structure_is_from": "the Materials Project"}], "energy_above_that_mixture_meV_per_atom": 25}, "notes_on_the_results": {"notes": ["The relaxed crystal is itself among the listed phases, one from Alexandria.", "No lower state came from starting with parallel spins."]}, "run_times": {"relaxation_and_ground_state": ["The learned potential PET-MAD, first guess at the structure, which DFT may not use (10 atoms): 16 s on 4 vCPUs (AMD EPYC).", "r²SCAN single point, 5 runs (10 atoms): from 10 s (50 k-points, spin-polarised) to 20 s (484 k-points) on 4 vCPUs (AMD EPYC), summing to 78 s.", "r²SCAN relaxation (10 atoms, 256 k-points, 5 steps): 10 s on 16 vCPUs (AMD EPYC).", "r²SCAN single point with band energies (10 atoms, 288 k-points, bands at 141 k-points): 10 s on 16 vCPUs (AMD EPYC).", "r²SCAN single point with density of states (10 atoms, 100 k-points, 800-point k-mesh for the density of states): 19 s on 4 vCPUs (AMD EPYC).", "r²SCAN+SOC single point with density of states (10 atoms, 100 k-points, 800-point k-mesh for the density of states): 24 s on 16 vCPUs (AMD EPYC).", "Together these used 19 vCPU-minutes."]}}